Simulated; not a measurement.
{"material": "amorphous B₅₂C₄₈ at 2.981 g/cm³", "nominal_atomic_percent": {"B": 52.0, "C": 48.0}, "how_its_cells_were_made": "Learned potentials (NEPs) cooled 6 melts of about 100 atoms (starting temperature 3700 to 4400 K) at 8.1 to 150 K/ps, at the stated density. Of several coolings of each, the amorphous one of lowest energy was annealed by the learned potential PET-MAD. The amorphous ones were 6 from NEP89. VASP, in r²SCAN+rVV10 without spin, then relaxed each glass's atoms at 0 K. Springs hindered gas molecules from forming while it was hot. The density is an input. So fast a quench leaves far more dangling bonds than a real film has, and the composition may really crystallise or unmix.", "cell": "Number 1 of 6. One cell's values scatter about the glass's.", "atoms_in_the_cell": {"B": 52, "C": 48}, "structure": {"method": "A learned potential's quench, last relaxed in r²SCAN+rVV10 by our DFT code.", "cubic_cell_side_angstrom": 8.592, "positions_angstrom": {"B": [[7.79, 6.79, 0.26], [7.86, 4.6, 0.86], [5.09, 3.59, 4.3], [5.16, 7.78, 3.37], [4.02, 3.04, 6.33], [5.89, 7.2, 1.73], [4.65, 5.0, 3.51], [0.24, 2.9, 3.27], [0.34, 6.51, 1.47], [6.02, 0.56, 8.29], [7.47, 6.28, 2.35], [3.41, 3.53, 1.22], [6.94, 7.48, 3.36], [0.38, 3.94, 6.49], [4.62, 1.34, 5.88], [7.12, 6.65, 5.1], [7.45, 2.46, 2.19], [1.52, 4.5, 2.46], [6.71, 0.1, 6.73], [2.49, 7.59, 4.67], [4.76, 6.5, 4.55], [7.6, 2.8, 5.97], [8.27, 1.75, 0.84], [1.06, 6.66, 5.37], [1.84, 7.34, 1.03], [5.09, 5.39, 7.48], [3.84, 1.03, 0.45], [6.74, 5.59, 6.98], [0.15, 7.17, 3.05], [7.46, 0.87, 2.16], [8.26, 1.25, 3.83], [1.68, 0.94, 2.17], [6.89, 4.31, 8.05], [2.36, 3.07, 5.68], [4.21, 4.42, 8.54], [0.96, 0.69, 6.37], [3.99, 6.51, 2.91], [3.69, 2.42, 4.75], [4.89, 1.31, 4.12], [7.39, 3.87, 3.14], [2.62, 2.71, 7.43], [1.56, 1.46, 8.04], [1.59, 2.67, 2.23], [7.79, 0.13, 0.68], [5.88, 1.68, 2.49], [6.01, 7.79, 4.73], [1.96, 1.65, 4.85], [7.16, 2.97, 0.45], [7.34, 1.53, 7.99], [5.26, 2.48, 7.34], [1.19, 8.11, 7.7], [1.06, 2.4, 6.56]], "C": [[3.5, 3.86, 3.77], [6.91, 4.91, 2.12], [0.79, 4.97, 1.21], [6.06, 0.77, 5.35], [2.58, 6.3, 0.1], [1.29, 4.98, 3.92], [1.35, 6.56, 3.82], [3.6, 7.46, 6.74], [8.35, 7.29, 5.7], [4.68, 6.97, 7.62], [7.96, 5.56, 7.86], [5.12, 1.74, 0.11], [4.71, 0.58, 2.78], [6.25, 2.7, 3.82], [2.45, 4.42, 4.78], [8.27, 8.43, 6.42], [6.78, 5.21, 5.5], [5.85, 7.79, 7.71], [2.63, 7.23, 3.18], [3.04, 1.04, 7.77], [3.46, 0.37, 6.49], [6.76, 2.91, 7.31], [2.25, 0.3, 5.52], [0.82, 5.1, 7.41], [3.53, 6.72, 5.42], [5.36, 4.93, 5.08], [2.79, 3.64, 2.51], [4.34, 4.66, 6.27], [4.1, 6.17, 0.2], [3.01, 5.36, 5.81], [1.23, 1.67, 3.51], [4.77, 6.2, 1.54], [1.19, 1.76, 0.96], [8.08, 8.51, 3.17], [4.93, 3.8, 1.23], [2.77, 3.86, 8.48], [1.73, 5.91, 6.51], [5.71, 2.59, 1.17], [5.42, 4.89, 2.06], [0.4, 7.77, 0.38], [2.5, 8.2, 2.09], [6.51, 7.77, 0.47], [1.72, 4.96, 0.03], [8.59, 4.16, 4.14], [7.93, 4.23, 5.43], [7.1, 1.83, 4.82], [3.61, 0.51, 1.84], [2.28, 7.02, 7.39]]}}, "density": {"method": "It's an input.", "g_per_cm3": 2.98}, "pressure": {"method": "The static pressure at that density, in r²SCAN+rVV10 by our DFT code.", "known_error": "It was within 1.5 GPa of VASP's in 19 films. It depends on the quench, and isn't a prediction of a deposited film's stress.", "caution": "Some of these results are doubtful; see the notes after them.", "gpa": 25.3, "notes_on_the_results": {"caution": ["At this density the quenched network is strongly compressed, so the values below aren't those of a film that is free of stress."]}}, "thermal_conductivity": {"method": "Calculated by the harmonic theory of Allen and Feldman, in r²SCAN+rVV10 without spin, by our plane-wave PAW DFT code. That relaxed the cell's atoms again at its volume, to 0.003 eV/Å, and found its force constants by perturbation theory, at 500 eV and the k-point (¼, ¼, ¼). They were interpolated to 4×4×4 wavevectors. The long-ranged forces of the Born charges are left out in this cell, where the filled and empty levels at that k-point, which may be a defect's, lie within 0.5 eV, and the levels there are smeared by 0.05 eV. A mode's diffusivity sums its couplings to the others by the heat flux, and we gave that sum's delta function a Gaussian's standard deviation of 2.5 meV, which is four spacings of the lower half of the modes. The modes have Bose–Einstein statistics, and the structure is frozen at every temperature. Anharmonicity, the long free paths of sound waves, any electrons' heat and a film's interfaces are left out.", "known_error": "It failed its check, and can read far too low. For 17 films of silicon nitride, silicon and carbon at room temperature, it gave a median 0.7 of the measured value, and 0.4 to 1.0 for eight in ten. It told them apart no better than one constant does. Hydrogenated silicon came out at a third of the measured value, and a bulk diamond-like carbon at under a tenth. Three carbon films read 0.8 to 1.5 at room temperature, and 0.4 to 0.9 at 100 K.", "cautions": ["Some of these results are doubtful; see the notes after them."], "at_300_k_w_per_m_k": 2.03, "along_x_y_and_z_at_300_k_w_per_m_k": [2.1, 1.94, 2.05], "by_temperature_w_per_m_k": {"100 K": 0.46, "150 K": 0.897, "200 K": 1.33, "250 K": 1.71, "300 K": 2.03, "400 K": 2.49, "500 K": 2.78, "600 K": 2.97}, "notes_on_the_results": {"cautions": ["In this cell, halving or doubling the Gaussian changes the value at 100 K by 25%."]}}, "run_times": ["r²SCAN+rVV10 relaxation, perturbation theory and Allen–Feldman sums in our DFT code (100 atoms): 246 s on 16 vCPUs (AMD EPYC)."]}